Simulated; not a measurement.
{"formula": "CrSn2F11", "space_group": "Iba2", "property": "relaxed structure and formation energy", "method": {"name": "r²SCAN+U (U = 1 eV on Cr)", "program": "dft", "known_error": "On oxides and halides with a U in our tests, it missed measured formation enthalpies by 0.03 eV per atom and volumes by 1% on average. Its competing phases and elements may have used any of our builds. Put on one zero, their energies agreed within 0.13 meV per atom in nine of ten, but about one magnetic run in fifty ended in another state."}, "notes": ["A learned potential took the relaxation's first steps, and DFT finished it. No distortion of lower symmetry was looked for, except any that an order of spins or orbitals brings, so the crystal may be unstable against one.", "The values with spin–orbit coupling rest on a further run, with no atom moved and the spins started along c. All the others leave it out.", "The hull is built from a list of measured and predicted phases of these elements, in the same method. Most of those were relaxed by a learned potential and then loosely by DFT, which in a few left the potential's cell as it was.", "The energies of the metals with a U, and of O₂, F₂ and Cl₂, each have a shift that is fitted to measured formation enthalpies.", "In our tests on fluorides of Cr and Co, the method favoured the metal's higher valence by about 0.2 eV per metal atom, which bears on the energy above the hull.", "A label such as F1 counts that element's sites, in the structure's order.", "The formation energy is relative to Cr's fitted energy, grey Sn and F₂'s fitted energy.", "Our list of phases has no other structure of this formula, so none was compared.", "In our tests on five chlorides and bromides, the gap in r²SCAN with a U was up to 1.5 eV too narrow. We have tested no fluoride, whose gap may be several eV too narrow.", "r²SCAN+U can choose the wrong magnetic order, or give one to a crystal that really has none."], "caution": "Some of these results are doubtful; see the notes after them.", "values": {"formation_energy_eV_per_atom": -2.666, "energy_above_hull_meV_per_atom": 89, "band_gap_eV": 2.62, "gap_is_direct": true, "least_direct_gap_eV": 2.62, "density_g_per_cm3": 5.02, "volume_Å3_per_atom": 11.77, "magnetic_order": "ferromagnetic", "kind_of_order_is_decided_in_this_method": false, "net_moment_μB_per_formula_unit": 3.0, "formation_energy_with_spin_orbit_eV_per_atom": -2.662, "band_gap_with_spin_orbit_eV": 2.62, "dimensions_of_bonding": 3, "is_polar": true, "nearest_neighbours_Å": {"Sn–F": 1.89, "Cr–F": 1.91}, "neighbours": {"Cr": "6 F (2 at 1.91, 2 at 1.93 and 2 at 2.03 Å)", "Sn": "7 F at 1.89 to 2.12 Å [SnF₇ pentagonal bipyramid]", "F1 and F4": "2 Sn at 2.05 to 2.08 Å (136 to 155° apart)", "F2, F3 and F6": "1 Cr at 1.91 to 2.03 Å and 1 Sn at 1.98 to 2.12 Å (Cr–F–Sn 135 to 165°)", "F5": "1 Sn at 1.89 Å"}, "shortest_distances_of_other_pairs_Å": {"Cr–Sn": 3.7, "Sn–Sn": 3.86}, "lowest_mixture_of_other_formulas": [{"formula": "SnF4", "space_group": "I4/mmm", "share_of_atoms": 0.714, "formation_energy_eV_per_atom": -2.639, "structure_is_from": "the Materials Project"}, {"formula": "CrF3", "space_group": "R-3c", "share_of_atoms": 0.286, "formation_energy_eV_per_atom": -3.044, "structure_is_from": "the Materials Project"}], "energy_above_that_mixture_meV_per_atom": 89}, "structure": {"cell": {"a": 7.699, "b": 8.966, "c": 9.552}, "sites": [["Cr", "4a", 0, 0, 0], ["Sn", "8c", 0.1265, 0.3143, 0.2291], ["F", "4b", 0, 0.5, 0.1473], ["F", "8c", 0.0936, 0.1174, 0.3483], ["F", "8c", 0.0971, 0.2028, 0.052], ["F", "8c", 0.1361, 0.2883, 0.7578], ["F", "8c", 0.161, 0.4191, 0.3985], ["F", "8c", 0.1822, 0.0633, 0.6221]], "relaxed_in": "r²SCAN+U (U = 1 eV on Cr)", "before_relaxation": {"source": "a calculated one from the Alexandria database", "space_group": "Ibam", "cell": {"a": 7.794, "b": 9.73, "c": 10.139}, "sites": [["Cr", "4a", 0, 0, 0.25], ["Sn", "8j", 0.1216, 0.3103, 0], ["F", "4d", 0.5, 0, 0], ["F", "8j", 0.1397, 0.7132, 0], ["F", "16k", 0.077, 0.1391, 0.13], ["F", "16k", 0.224, 0.3944, 0.1579]]}}, "notes_on_the_results": {"notes": ["The lowest orders that were compared lie within 1 meV per magnetic atom of each other, so in this method the crystal would order only below about 10 K, if at all, unless other pairs of spins couple more strongly.", "The crystal's relaxation moved far from the starting structure.", "The crystal's relaxation began in space group Ibam with 28 atoms in the primitive cell, and didn't keep that symmetry.", "Through its 6 F, Cr shares corners with 6 Sn. Through its 7 F, Sn shares corners with 3 Cr and 3 Sn.", "The magnetic order is undecided, since the lowest states are too close to rank with confidence.", "The gap depends on the order: in r²SCAN+U and on the same k-points, another state, with opposed spins and no net moment, has a gap that is 0.13 eV wider.", "Occupations of the d shells' natural orbitals, out of 1 for each spin, with U = 1 eV on Cr: Cr, majority 0.98, 0.97 × 2, 0.23, 0.19 and minority 0.19, 0.15, 0.09 × 2, 0.08.", "The band gap is direct, at Γ. Both edges of the gap belong to the majority spin."]}, "run_times": {"relaxation_and_ground_state": ["The learned potential PET-OMat, first guess at the structure, which DFT may not use (28 atoms): 12 s on 4 vCPUs (AMD EPYC).", "r²SCAN+U single point, 9 runs (28 atoms): from 14 s (3×3×3 k-mesh, light settings) to 36 s (3×3×3 k-mesh, spin-polarised, light settings) on 4 vCPUs (AMD EPYC), summing to 4.1 min.", "r²SCAN+U single point, 16 runs (spin-polarised): from 15 s (28 atoms, 48 k-points, light settings) to 3.6 min (56 atoms, 64 k-points) on 16 vCPUs, summing to 11 min.", "r²SCAN+U search for the lowest filling of the orbitals (28 atoms, 2×2×2 k-mesh, spin-polarised, light settings): 8.8 min on 4 vCPUs (AMD EPYC).", "r²SCAN+U relaxation, 3 runs (28 atoms, 3×3×3 k-mesh, spin-polarised): from 15 s (2 steps) to 44 s (12 steps) on 16 vCPUs (AMD EPYC), summing to 75 s.", "r²SCAN+U single point with band energies, 3 runs (28 atoms, spin-polarised): from 23 s (3×3×3 k-mesh, bands at 14 k-points) to 48 s (128 k-points, bands at 54 k-points) on 16 vCPUs (AMD EPYC), summing to 1.7 min.", "r²SCAN+U+SOC single point with band energies (28 atoms, 3×3×3 k-mesh, bands at 14 k-points): 32 s on 16 vCPUs (AMD EPYC).", "Together these used 4.9 vCPU-hours."]}}